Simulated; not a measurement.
{"material": "amorphous Ta₂Ti₂O₉ on monolayer MoS₂", "family": "amorphous insulators on monolayer channels", "design": {"channel": "MoS2", "host": "Ta", "guest": "Ti", "share": 0.5, "nitrogen": 0}, "what": "one cell of amorphous Ta₂Ti₂O₉", "formula": "Ta16Ti16O72", "method": "Quenched from the melt with the learned potential PET-MAD, which also gave the vibrations, and relaxed with its cell in r²SCAN (our DFT code). The gap with vibrations is from one snapshot, so its difference from the gap at rest is noisy. A gap is at Γ. It passes over one filled level for every 20 anions, and up to as many empty ones that are spread over fewer than ten atoms. The optical permittivity is from r²SCAN in VASP.", "check_against_measurements": {"summary": "This method failed its check, against 20 barriers for holes by photoemission on MoS₂ and WS₂ of one or more layers. A change of insulator was 1.31 eV off (root mean square), where 0.5 was allowed and predicting no change gives 1.28. The values were 1.0 eV off, and the worst, one each of TiO₂ and ZnO, 2.5 eV. Three changes of channel on silica were 0.95 eV off, against 0.57. Six conduction edges by internal photoemission were from 0.4 eV too low to 1.4 eV too high. These figures are from before hydrogen was tethered to the anions in the melt. The channel's gap, which the barrier for electrons subtracts, is unchecked, as are the density, the permittivity and the bonds.", "properties": {}}, "caveats": ["By our own rule, a cell is partly crystallised if its cations' strongest Bragg peak is over half a perfect crystal's. Glassy ones have 0.15 to 0.4 of it, and some lie between.", "The hybrid's gaps of these glasses can miss those of real films by about 2 eV either way. Silica's is 9.9 eV against a measured 8.9 (Afanas'ev and Stesmans, 2000)."], "quench_ps": 14.1, "partly_crystallised": false, "density_g_cm3": 5.199, "optical_permittivity_zz": 4.329, "gap_ev": {"r2scan": 3.571, "hse06": 4.776, "dielectric_dependent_pbe0": 5.361, "dielectric_dependent_pbe0_with_vibrations": 5.239}, "cations": {"Ta": {"anions_around": 5.5, "median_bond_angstrom": 1.934}, "Ti": {"anions_around": 5.375, "median_bond_angstrom": 1.916}}, "largest_force_left_ev_angstrom": 0.056, "structure_from_learned_potential": {"lattice_angstrom": [[11.557, 0.0, 0.0], [0.0, 11.557, 0.0], [0.0, 0.0, 11.557]], "sites_fractional": [["O", 0.7585, 0.588, 0.4135], ["Ta", 0.433, 0.5365, 0.5806], ["Ti", 0.4997, 0.2985, 0.0071], ["Ta", 0.9701, 0.9426, 0.2516], ["O", 0.5176, 0.4629, 0.9687], ["O", 0.0858, 0.7991, 0.7062], ["O", 0.977, 0.7608, 0.2993], ["Ta", 0.8214, 0.2207, 0.2555], ["Ta", 0.8477, 0.2856, 0.644], ["O", 0.3037, 0.7989, 0.7411], ["O", 0.4804, 0.7326, 0.2979], ["O", 0.5536, 0.4775, 0.6712], ["Ta", 0.2283, 0.9373, 0.0703], ["Ti", 0.5197, 0.8332, 0.5173], ["O", 0.6693, 0.57, 0.8734], ["O", 0.881, 0.3011, 0.1216], ["O", 0.8653, 0.3922, 0.5299], ["O", 0.6807, 0.1516, 0.2278], ["Ti", 0.8402, 0.7393, 0.4307], ["O", 0.0902, 0.8961, 0.1429], ["Ti", 0.2423, 0.944, 0.7514], ["Ta", 0.6169, 0.4263, 0.8197], ["O", 0.1612, 0.6296, 0.5677], ["O", 0.656, 0.0588, 0.7849], ["O", 0.9978, 0.6638, 0.0268], ["O", 0.7647, 0.6665, 0.0554], ["O", 0.2327, 0.9749, 0.5885], ["O", 0.5626, 0.7274, 0.0508], ["O", 0.4402, 0.698, 0.5481], ["Ta", 0.3839, 0.2475, 0.5096], ["O", 0.234, 0.0956, 0.0616], ["O", 0.1932, 0.8163, 0.4213], ["Ti", 0.8181, 0.0404, 0.4823], ["O", 0.8659, 0.172, 0.824], ["O", 0.4207, 0.9189, 0.416], ["O", 0.5817, 0.9341, 0.1883], ["O", 0.357, 0.0499, 0.7868], ["Ta", 0.9552, 0.8902, 0.6857], ["O", 0.8712, 0.7951, 0.5792], ["O", 0.8539, 0.9164, 0.3788], ["O", 0.501, 0.1597, 0.5824], ["O", 0.8596, 0.8589, 0.1343], ["Ti", 0.8889, 0.4737, 0.3837], ["O", 0.1857, 0.5928, 0.3311], ["O", 0.1599, 0.4002, 0.9509], ["O", 0.0848, 0.0029, 0.3598], ["Ta", 0.235, 0.9763, 0.4241], ["O", 0.8597, 0.9134, 0.8136], ["O", 0.7529, 0.1616, 0.5985], ["Ta", 0.2047, 0.6691, 0.7172], ["O", 0.7586, 0.3734, 0.7473], ["O", 0.523, 0.5229, 0.4178], ["Ti", 0.6438, 0.067, 0.0941], ["O", 0.1607, 0.2951, 0.1688], ["O", 0.1931, 0.1996, 0.8377], ["O", 0.1214, 0.5989, 0.8362], ["O", 0.936, 0.0158, 0.5841], ["O", 0.7285, 0.7401, 0.2547], ["O", 0.9297, 0.4279, 0.928], ["Ta", 0.9054, 0.6877, 0.1526], ["O", 0.3471, 0.2714, 0.9716], ["O", 0.2961, 0.9716, 0.2556], ["O", 0.7874, 0.365, 0.3209], ["O", 0.2064, 0.9083, 0.9166], ["O", 0.6677, 0.9879, 0.5008], ["Ti", 0.4804, 0.4095, 0.2856], ["Ti", 0.3579, 0.2063, 0.8032], ["Ti", 0.7697, 0.0303, 0.8778], ["Ti", 0.1104, 0.6826, 0.4245], ["O", 0.6944, 0.3341, 0.9559], ["O", 0.0727, 0.0139, 0.7601], ["Ta", 0.1622, 0.4452, 0.2507], ["O", 0.5144, 0.3253, 0.1569], ["O", 0.9194, 0.0847, 0.2008], ["Ta", 0.8529, 0.2871, 0.9639], ["O", 0.894, 0.5509, 0.2322], ["Ta", 0.1788, 0.2507, 0.0148], ["O", 0.9558, 0.625, 0.4565], ["O", 0.4879, 0.2906, 0.3874], ["O", 0.533, 0.1356, 0.0228], ["Ta", 0.6174, 0.6352, 0.3359], ["O", 0.8693, 0.1629, 0.4024], ["O", 0.5081, 0.2906, 0.8245], ["Ti", 0.0443, 0.1625, 0.7997], ["O", 0.1166, 0.5186, 0.121], ["O", 0.333, 0.5625, 0.7078], ["O", 0.7733, 0.1277, 0.0129], ["O", 0.6895, 0.9346, 0.9948], ["O", 0.5242, 0.9164, 0.6472], ["O", 0.0061, 0.2564, 0.677], ["Ti", 0.6039, 0.0544, 0.631], ["O", 0.6506, 0.761, 0.4624], ["O", 0.3475, 0.4159, 0.5139], ["O", 0.596, 0.5379, 0.2003], ["Ti", 0.6172, 0.5865, 0.029], ["Ti", 0.0595, 0.5214, 0.9615], ["Ta", 0.4373, 0.8777, 0.244], ["O", 0.3224, 0.2629, 0.6668], ["O", 0.0344, 0.4105, 0.3491], ["O", 0.3633, 0.8428, 0.1012], ["O", 0.3303, 0.431, 0.2632], ["O", 0.0222, 0.2041, 0.9648], ["O", 0.2845, 0.1467, 0.4363], ["Ti", 0.694, 0.8114, 0.1027]]}, "structure_after_r2scan": {"lattice_angstrom": [[11.362, -0.394, -0.153], [-0.394, 11.625, -0.005], [-0.153, -0.005, 11.654]], "sites_fractional": [["O", 0.7476, 0.5832, 0.4056], ["Ta", 0.4291, 0.5368, 0.5775], ["Ti", 0.5127, 0.2927, 0.0105], ["Ta", 0.9715, 0.9509, 0.2578], ["O", 0.5227, 0.4563, 0.9638], ["O", 0.087, 0.8078, 0.7292], ["O", 0.9751, 0.765, 0.3073], ["Ta", 0.8552, 0.244, 0.2675], ["Ta", 0.846, 0.2891, 0.6414], ["O", 0.3103, 0.8008, 0.7556], ["O", 0.4752, 0.7355, 0.2964], ["O", 0.5463, 0.4817, 0.675], ["Ta", 0.2274, 0.9431, 0.0797], ["Ti", 0.5306, 0.8378, 0.5136], ["O", 0.6775, 0.5717, 0.8741], ["O", 0.8873, 0.304, 0.115], ["O", 0.8618, 0.3946, 0.526], ["O", 0.7137, 0.1553, 0.221], ["Ti", 0.8358, 0.7394, 0.4292], ["O", 0.0879, 0.8976, 0.1483], ["Ti", 0.235, 0.9362, 0.7657], ["Ta", 0.6212, 0.4273, 0.8167], ["O", 0.1457, 0.6641, 0.5703], ["O", 0.6473, 0.0563, 0.7869], ["O", 0.009, 0.6629, 0.0375], ["O", 0.767, 0.6692, 0.0588], ["O", 0.2322, 0.9506, 0.5854], ["O", 0.5625, 0.7226, 0.0429], ["O", 0.4485, 0.6974, 0.543], ["Ta", 0.3831, 0.2447, 0.5106], ["O", 0.2269, 0.0996, 0.0595], ["O", 0.2118, 0.8032, 0.3871], ["Ti", 0.8157, 0.0408, 0.4816], ["O", 0.8623, 0.1758, 0.8143], ["O", 0.4271, 0.9187, 0.4146], ["O", 0.5888, 0.9328, 0.1875], ["O", 0.3496, 0.0532, 0.7875], ["Ta", 0.9565, 0.8938, 0.6901], ["O", 0.8825, 0.7943, 0.5745], ["O", 0.8503, 0.9223, 0.3773], ["O", 0.5, 0.1592, 0.5838], ["O", 0.8632, 0.8621, 0.1363], ["Ti", 0.8698, 0.4792, 0.3818], ["O", 0.1611, 0.5572, 0.3616], ["O", 0.1749, 0.4103, 0.9626], ["O", 0.0927, 0.9887, 0.3707], ["Ta", 0.2471, 0.9625, 0.4299], ["O", 0.8519, 0.912, 0.8074], ["O", 0.7474, 0.1599, 0.5981], ["Ta", 0.2038, 0.6755, 0.7202], ["O", 0.7582, 0.3751, 0.7417], ["O", 0.5127, 0.5241, 0.4144], ["Ti", 0.6582, 0.069, 0.0991], ["O", 0.1516, 0.2865, 0.1648], ["O", 0.1917, 0.2143, 0.835], ["O", 0.126, 0.6015, 0.8414], ["O", 0.928, 0.0184, 0.59], ["O", 0.7271, 0.7419, 0.2547], ["O", 0.94, 0.4301, 0.9236], ["Ta", 0.9114, 0.6921, 0.1543], ["O", 0.3551, 0.2665, 0.97], ["O", 0.3105, 0.9834, 0.2474], ["O", 0.7665, 0.3659, 0.3161], ["O", 0.2056, 0.9104, 0.9235], ["O", 0.6595, 0.9814, 0.503], ["Ti", 0.4732, 0.4051, 0.286], ["Ti", 0.3566, 0.2088, 0.8008], ["Ti", 0.7663, 0.0263, 0.875], ["Ti", 0.1055, 0.6815, 0.4185], ["O", 0.6969, 0.3322, 0.9531], ["O", 0.0764, 0.0211, 0.7564], ["Ta", 0.1472, 0.4271, 0.255], ["O", 0.5096, 0.3249, 0.1573], ["O", 0.9417, 0.0973, 0.2162], ["Ta", 0.8567, 0.2863, 0.9598], ["O", 0.8948, 0.5557, 0.2326], ["Ta", 0.1848, 0.2555, 0.0116], ["O", 0.9472, 0.6211, 0.4539], ["O", 0.4879, 0.2921, 0.3897], ["O", 0.5439, 0.1346, 0.0293], ["Ta", 0.6048, 0.6394, 0.3304], ["O", 0.8727, 0.1708, 0.4148], ["O", 0.51, 0.2879, 0.82], ["Ti", 0.0404, 0.1688, 0.7924], ["O", 0.1182, 0.5141, 0.1332], ["O", 0.3195, 0.566, 0.6921], ["O", 0.7851, 0.1254, 0.0054], ["O", 0.6924, 0.9331, 0.9958], ["O", 0.5168, 0.913, 0.6451], ["O", 0.0072, 0.266, 0.6733], ["Ti", 0.5991, 0.055, 0.6317], ["O", 0.6608, 0.7589, 0.4601], ["O", 0.3425, 0.4093, 0.5118], ["O", 0.5839, 0.5411, 0.198], ["Ti", 0.6174, 0.5857, 0.0251], ["Ti", 0.0703, 0.5238, 0.9688], ["Ta", 0.4373, 0.8807, 0.2407], ["O", 0.3195, 0.2583, 0.6623], ["O", 0.9955, 0.369, 0.3219], ["O", 0.356, 0.8386, 0.1029], ["O", 0.3194, 0.4211, 0.2682], ["O", 0.0226, 0.2095, 0.9557], ["O", 0.285, 0.1361, 0.4366], ["Ti", 0.6958, 0.813, 0.104]]}, "run_times": ["r²SCAN and HSE06 on the channel in our DFT code, 2 runs (3 to 12 atoms): 8 to 30 s each on 16 vCPUs (AMD EPYC, Intel Xeon).", "melt, quench and vibrations of the glass with PET-MAD, 6 runs (104 atoms): 1,567 to 2,513 s each on 4 vCPUs (AMD EPYC).", "r²SCAN relaxation of the glass in our DFT code, 6 runs (104 atoms): 155 to 322 s each on 16 vCPUs (AMD EPYC, Intel Xeon).", "levels of the glass in our DFT code, once with HSE06 and twice with dielectric-dependent PBE0, 6 runs (104 atoms): 269 to 443 s each on 16 vCPUs (AMD EPYC, Intel Xeon).", "melt and quench of the film with PET-MAD, 16 runs (129 atoms): 1,943 to 2,705 s each on 4 vCPUs (AMD EPYC).", "relaxation of the sheet on the film with PET-MAD and D3, 16 runs (165 atoms): 451 to 727 s each on 4 vCPUs (AMD EPYC).", "r²SCAN+rVV10 relaxation of the stack in our DFT code, 16 runs (165 atoms): 68 to 344 s each on 16 vCPUs (AMD EPYC, Intel Xeon)."]}